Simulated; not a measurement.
{"formula": "CaCu2GeSe4", "space_group": "I-42m", "property": "band gap", "method": {"name": "HSE06, without phonons or spin–orbit coupling, but for the values that name the coupling", "program": "dft", "known_error": "In our tests on 80 compounds of Cu or Ag, HSE06 missed the measured gap by 0.35 eV on average, and was usually too narrow."}, "notes": ["Coordinates of k are in the reciprocal axes of the conventional cell."], "values": {"band_gap_eV": 1.77, "gap_type": "indirect", "valence_top_at": "zone-boundary point k = (0.5, 0.5, 0)", "conduction_bottom_at": "Γ", "least_direct_gap_eV": 1.82, "least_direct_gap_at": "Γ", "band_gap_with_spin_orbit_eV": 1.77}, "structure": {"cell": {"a": 6.147, "c": 10.146}, "sites": [["Ca", "2a", 0, 0, 0], ["Cu", "4d", 0, 0.5, 0.25], ["Ge", "2b", 0, 0, 0.5], ["Se", "8i", 0.2169, 0.2169, 0.3574]], "relaxed_in": "r²SCAN", "starting_structure": "a calculated one from the Alexandria database"}, "ground_state": {"method": "r²SCAN", "program": "dft", "energy_above_hull_meV_per_atom": 85, "band_gap_eV": 0.98, "magnetic_order": "none"}, "notes_on_the_results": {"notes": ["Spin–orbit coupling doesn't change the gap in r²SCAN on this structure, and so is taken not to change HSE06's."]}, "run_times": {"this_property": ["HSE06 single point with band energies (8 atoms, 75 k-points, bands at 4 k-points): 25 s on 16 vCPUs (AMD EPYC).", "r²SCAN+SOC single point with band energies (8 atoms, 75 k-points, with a search for the band edges over many further k-points): 29 s on 16 vCPUs (AMD EPYC).", "Together these used 14 vCPU-minutes.", "Of these, the runs added for a study of the band edges with spin–orbit coupling (methods run: r²SCAN+SOC) used 7.7 vCPU-minutes.", "A calculation may also rest on runs that weren't added for it."]}}